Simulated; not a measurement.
{"formula": "Ba8IrAg2", "space_group": "C2/m", "property": "plasma frequency and Fermi velocity", "method": {"name": "r²SCAN+rVV10", "program": "The DFT code and BoltzTraP2 26.3.1", "known_error": "In our tests on 28 metals, its plasma frequencies missed the measured ones by 13% in the median and were mostly too high, most of all in the magnets Fe and FeSn, at 1.7 and 2.6 times the measured."}, "notes": ["BoltzTraP2 interpolated the bands from 2062 irreducible k-points. The sums over the Fermi surface are at 300 K, without spin–orbit coupling. The plasma frequency is Drude's, unscreened. All electrons are taken to have one mean free path λ, which isn't calculated. Correlations that make electrons heavier are left out.", "These are the figures of the magnetic order that is given, and can change much with that order.", "The remaining notes are on the crystal's structure and ground state.", "r²SCAN+rVV10 can give a metal moments that are too large, or that the real one lacks, and can choose the wrong order."], "caution": "The crystal's structure or ground state is in some doubt; see the notes after the results.", "values": {"plasma_frequency_eV": 1.36, "rms_fermi_velocity_1e5_m_per_s": 2.39, "resistivity_times_mean_free_path_1e-16_ohm_m2": 68.4, "lowest_plasma_frequency_eV": 1.28, "highest_plasma_frequency_eV": 1.41, "resistivity_times_mean_free_path_along_best_axis_1e-16_ohm_m2": 63.3, "resistivity_times_mean_free_path_along_worst_axis_1e-16_ohm_m2": 77.2, "spin_polarisation_of_current_percent": 3}, "structure": {"cell": {"a": 15.195, "b": 8.387, "c": 8.605, "beta": 90.89}, "sites": [["Ba", "4i", 0.1934, 0, 0.8984], ["Ba", "4i", 0.2953, 0, 0.4086], ["Ba", "8j", 0.0384, 0.2459, 0.2403], ["Ir", "2a", 0, 0, 0], ["Ag", "4i", 0.0918, 0, 0.5442]], "relaxed_in": "r²SCAN+rVV10", "starting_structure": "a calculated one from the Alexandria database"}, "ground_state": {"method": "r²SCAN+rVV10", "program": "dft", "energy_above_hull_meV_per_atom": 52, "magnetic_order": "ferromagnetic", "kind_of_order_is_decided_in_this_method": false}, "notes_on_the_results": {"notes": ["The plasma frequency is 1.41 eV along b, 1.37 at 14° from a and 1.28 at 14° from the normal to the ab plane, with a root mean square of 1.36.", "The resistivity times λ is 63.3 × 10⁻¹⁶ Ω m² along b, 66.1 at 15° from a and 77.2 at 15° from the normal to the ab plane, with a harmonic mean of 68.4.", "The mean plasma frequency is 0.98 eV for the majority spin and 0.94 eV for the minority spin, which add in squares. In these sums the two spins have 0.31 and 0.30 states per eV and atom, with root-mean-square velocities of 2.42 and 2.36 × 10⁵ m/s. With one relaxation time, the current's spin polarisation is 3%, in favour of the majority spin.", "The remaining notes are on the crystal's structure and ground state.", "The magnetic order is undecided, since no order with opposed spins was tried."]}, "run_times": {"this_property": ["r²SCAN+rVV10 single point with band energies, 12 runs (11 atoms, 180 k-points, spin-polarised): from 97 s (bands at 46 k-points) to 2.9 min (bands at 687 k-points) on 16 vCPUs (AMD EPYC), summing to 27 min.", "BoltzTraP2, band interpolation and Boltzmann transport, 5 runs (11 atoms): from 3 s (15 bands, 46 irreducible k-points) to 18 s (16 bands, 2,062 irreducible k-points) on 4 vCPUs (AMD EPYC), summing to 35 s.", "Together these used 7.2 vCPU-hours."]}}